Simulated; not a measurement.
{"formula": "Tl2Pb2O3", "space_group": "C2/c", "property": "electric field gradients and quadrupole couplings", "method": {"name": "r²SCAN", "program": "dft", "known_error": "In our tests on 74 crystals, 83 quadrupole couplings of various elements lay typically 10% from the measured ones, and within 25% four times in five, though small ones can be far off."}, "notes": ["The gradients are for atoms at rest. Vzz is the tensor's principal value of largest size. A coupling is the size of eQVzz/h, for the isotope's tabulated quadrupole moment Q (Stone, IAEA, INDC(NDS)-0833, 2021). A site's number counts its element's sites in the structure's order.", "Spin–orbit coupling is left out, which can move the gradients at and beside Tl and Pb. In our tests it moved some heavy elements' by next to nothing, and Bi's in Bi₂Se₃ by over half.", "We haven't compared a gradient at Tl and Pb with measurement, so the known error doesn't cover it.", "The remaining notes are on the crystal's structure and ground state.", "The gap in r²SCAN is typically 20 to 30% too narrow, by our tests."], "caution": "Some of these results are doubtful; see the notes after them.", "structure": {"cell": {"a": 13.201, "b": 8.156, "c": 5.923, "beta": 95.74}, "sites": [["Tl", "8f", 0.134, 0.1327, -0.0457], ["Pb", "8f", 0.1162, 0.3801, 0.4683], ["O", "4e", 0, 0.52, 0.25], ["O", "8f", 0.1925, 0.397, 0.1081]], "relaxed_in": "r²SCAN", "starting_structure": "a calculated one from the Open Quantum Materials Database"}, "values": {"sites": {"Tl": {"Vzz_1e21_V_per_m2": 36.5, "asymmetry": 0.83}, "Pb": {"Vzz_1e21_V_per_m2": -38.9, "asymmetry": 0.72}, "O1": {"Vzz_1e21_V_per_m2": 3.84, "asymmetry": 0.7, "Vzz_axis": "at 31° to its shortest bond (to Pb)", "isotope": "17O", "quadrupole_coupling_size_MHz": 2.38, "highest_NQR_line_MHz": 0.661}, "O2": {"Vzz_1e21_V_per_m2": 3.11, "asymmetry": 0.51, "Vzz_axis": "towards a neighbouring Pb", "isotope": "17O", "quadrupole_coupling_size_MHz": 1.92, "highest_NQR_line_MHz": 0.552}}}, "ground_state": {"method": "r²SCAN", "program": "dft", "energy_above_hull_meV_per_atom": 24, "magnetic_order": "none"}, "notes_on_the_results": {"notes": ["By Löwdin's projections, O1's p orbital along the axis of Vzz holds 1.58 electrons, and the two across it 1.69 each on average; O2's p orbital along the axis of Vzz holds 1.59 electrons, and the two across it 1.68 each on average. These counts move charge from anions to cations, so they compare only between sites with like neighbours, and to about 0.03 electron. In our tests an imbalance of under 0.2 electron followed the gradient poorly.", "Where the asymmetry is near 1, Vzz's sign and axis say little.", "The remaining notes are on the crystal's structure and ground state.", "The crystal's relaxation moved far from the starting structure."]}, "run_times": {"this_property": ["r²SCAN single point with electric field gradients (14 atoms, 147 k-points): 10 s on 16 vCPUs (Intel Xeon).", "r²SCAN single point (14 atoms, 147 k-points): 18 s on 16 vCPUs (Intel Xeon).", "Together these used 7.5 vCPU-minutes."]}}